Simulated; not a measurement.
{"property": "adsorption energy", "adsorbate": "Zr(NMe2)4", "adsorbate_name": "tetrakis(dimethylamido)zirconium", "adsorbate_formula": "C8H24N4Zr", "surface": "bare Cu(100)", "series": ["Adsorption of compounds of Zr on bare Cu(100), changing the ligands", "Adsorption of the compounds M(NMe2)4 on bare Cu(100), changing the central atom M"], "definition": "The energy of the slab with one adsorbate, less those of the relaxed clean slab and the free adsorbate, so that a negative one means binding. It has no zero-point, thermal or spin–orbit term.", "method": "Plane-wave PAW DFT, with a dipole correction and Gaussian smearing of 0.2 eV, extrapolated to none. r²SCAN+rVV10 relaxed the slabs at a cutoff of 570 eV with a shifted 2×2 mesh, and their energies are single points with a shifted 4×4 mesh. rev-vdW-DF2 and vdW-DF2 each relaxed the lowest structure and its references again, with no search of its own (so a looser form may be lower in it) and with the slab scaled to its own lattice, at 510 eV (570 for vdW-DF2). The free adsorbate is in a box, at Γ with 0.01 eV of smearing, relaxed from a conformer that the learned potential OrbMol chose. The DFT code's cutoffs are the middle of a smooth edge, and its single points have its search for lower electronic states. The slab's runs have no spin.", "slab": "The slab was cut from the bulk crystal, with 4 atomic layers. The lowest 2 are held at the bulk's places. Its cell has 64 Cu, and one adsorbate on one side, which is 0.99 per nm².", "search": "The learned potential PET-MAD with D3 and another learned potential proposed poses from 240 starts and 48 further moves. DFT took a few steps in 10 trials, and went on to relax 3. The search was for the whole molecule, and didn't look for its reactions, whose products may lie much lower. Starts were put in contact, so a barrier may lie between the gas and a structure here.", "known_errors": "Against 16 measured energies of NH₃ and small organic molecules on Cu, Ag, Au and Pt, r²SCAN+rVV10 failed our check. It missed them by 0.22 eV on average (31% of their mean), always binding too strongly, and changes between like cases by 0.22 eV (42%). The other methods' errors in the energies were 11% in rev-vdW-DF2, 34% in vdW-DF2 and 55% in RPBE (4 cases). None of those adsorbates had Zr. Against the RPA on its own structures, on Cu, Ru, Mo and TiN, r²SCAN+rVV10 bound molecules more strongly by 0.42 eV on average (44%, in 38 cases), and atoms and radicals by 0.45 eV (12%, in 17). rev-vdW-DF2 did so by 21% and 13%. In 70 random cases, two searches that were at least as thorough as this one differed by over 0.05 eV in five (by up to 1.2 eV, or about 50%), and in a sixth only one of them found a minimum with the molecule whole. So a lower structure is missed in a few per cent or more. In 25 cases, 1.3 to 2 times the area moved the energy by 0.02 eV on average (1%), and 0.19 at most. On ten metallic faces two more held layers moved CO's and O's energies by 0.06 eV on average (2%), and by 0.13 at most.", "adsorption_energy_eV": {"r²SCAN+rVV10": -2.41, "rev-vdW-DF2": -1.83, "vdW-DF2": -1.06}, "agreement": "The 3 functionals agree on the sign. They span 1.35 eV, or 56% of r²SCAN+rVV10's value.", "log10_of_the_desorption_rate_per_s": {"about": "Only an estimate, which takes the binding energy for the barrier. Its prefactor of 1e16 per second is assumed, and could be off by two or three powers of ten. Each 0.1 eV of error in the energy is about another, and r²SCAN+rVV10 mostly binds too strongly, so the true rate is probably higher, and may lie outside the range. A reaction may come first.", "150 °C": {"r²SCAN+rVV10": -13, "range_over_the_functionals": [-13, 3]}, "300 °C": {"r²SCAN+rVV10": -5, "range_over_the_functionals": [-5, 7]}}, "in_r²SCAN+rVV10": {"geometry": {"about": "A bond here is a distance within 0.4 Å of the sum of two covalent radii, or 0.3 Å with H.", "binding": "Its Zr is bonded to 1 Cu of the surface; 2 of its N are each bonded to 1 Cu of the surface.", "bonds_to_the_surface": {"adsorbate Zr (which had bonds to 4 N) to surface Cu": {"ang": [2.9], "bond_index_ICOBI": [0.17]}, "adsorbate N (which had bonds to 2 C and 1 Zr) to surface Cu": {"ang": [2.08, 2.08], "bond_index_ICOBI": [0.2, 0.19]}}, "height_of_its_lowest_N_over_the_outermost_Cu_ang": 2.3, "its_most_changed_bonds_free_and_adsorbed_ang": {"Zr–N": [[2.058, 2.18], [2.059, 2.179], [2.058, 2.091], [2.058, 2.044]], "C–N": [[1.443, 1.467], [1.443, 1.464], [1.448, 1.464], [1.448, 1.461]]}, "largest_move_in_the_slab_but_for_H_ang": {"Cu": 0.25}, "shortest_distance_to_its_periodic_images_ang": 2.72}, "parts_of_the_energy_eV": {"straining_the_slab": 0.26, "straining_the_adsorbate": 1.02, "between_its_periodic_images_without_the_slab": -0.08, "joining_the_two_in_those_shapes": -3.61}, "rVV10's_term_within_the_whole_eV": -1.16, "bader_charges_e": {"net_on_the_adsorbate's_atoms": 0.01, "at_its_closest_bonds_before_and_after": {"adsorbate Zr (which had bonds to 4 N)": [2.36, 2.28], "adsorbate N (which had bonds to 2 C and 1 Zr)": [-1.26, -1.21], "surface Cu": [-0.02, -0.17]}}, "dipole_of_the_free_adsorbate_debye": 0.03, "work_function_clean_and_covered_eV": [4.66, 3.25], "d_band_centre_of_the_clean_site_from_the_fermi_level_eV": {"Cu": -2.5}, "other_relaxed_structures": [{"binding": "2 of its N are each bonded to 1 Cu of the surface; its Zr is bonded to 2 Cu of the surface.", "closest_bonds": ["adsorbate N (which had bonds to 2 C and 1 Zr) to surface Cu, 2.12 Å", "adsorbate N (which had bonds to 2 C and 1 Zr) to surface Cu, 2.12 Å"], "energy_from_the_same_zero_eV": -2.31}, {"binding": "Its Zr is bonded to 1 Cu of the surface; 3 of its N are each bonded to 1 Cu of the surface.", "closest_bonds": ["adsorbate Zr (which had bonds to 4 N) to surface Cu, 2.82 Å", "adsorbate N (which had bonds to 2 C and 1 Zr) to surface Cu, 2.13 Å"], "energy_from_the_same_zero_eV": -2.31}], "structure": {"about": "In Å, from the slab's nearest atom, with z along the outward normal.", "cell_ang": [[10.07, 0.0, 0.0], [0.0, 10.07, 0.0], [0.0, 0.0, 29.0]], "adsorbate": ["Zr 1.76 -0.67 2.45", "C 0.50 -1.73 5.14", "N 1.49 -0.88 4.52", "C 2.23 -0.20 5.56", "H 0.96 -2.48 5.80", "H -0.19 -1.14 5.77", "H -0.10 -2.27 4.41", "H 1.57 0.41 6.19", "H 2.99 0.46 5.14", "H 2.74 -0.91 6.23", "C -0.44 1.38 2.58", "N -0.28 0.02 2.06", "C -1.43 -0.76 2.51", "H -1.41 1.79 2.28", "H -0.37 1.40 3.68", "H 0.32 2.05 2.17", "H -1.55 -0.71 3.60", "H -1.34 -1.81 2.21", "H -2.36 -0.38 2.06", "C 3.13 2.17 2.90", "N 3.22 0.74 2.69", "C 4.58 0.29 2.86", "H 2.11 2.53 2.82", "H 3.73 2.71 2.14", "H 3.53 2.45 3.88", "H 4.67 -0.79 2.73", "H 5.24 0.76 2.11", "H 4.97 0.54 3.86", "C 3.64 -3.22 2.59", "N 2.37 -2.72 2.06", "C 1.32 -3.64 2.51", "H 4.48 -2.68 2.15", "H 3.68 -3.13 3.69", "H 3.78 -4.28 2.33", "H 0.32 -3.27 2.25", "H 1.41 -4.62 2.01", "H 1.37 -3.80 3.60"], "nearest_atoms_of_the_slab": ["Cu 0.00 0.00 0.00", "Cu 2.43 -2.44 0.00", "Cu -2.58 0.04 -0.27", "Cu 5.01 -2.47 -0.26", "Cu 5.01 0.03 -0.28", "Cu -0.04 2.58 -0.27", "Cu 2.47 -5.02 -0.28", "Cu -0.10 -2.52 -0.27", "Cu 4.99 2.56 -0.27", "Cu 2.47 2.57 -0.28", "Cu -0.06 -5.01 -0.28", "Cu -2.58 -2.49 -0.28", "Cu -2.57 2.56 -0.25", "Cu 2.52 0.09 -0.24", "Cu 4.99 -5.00 -0.26"]}}, "as_the_other_functionals_relaxed_it": {"rev-vdW-DF2": {"lattice_longer_by_percent": 1.3, "bond_from_its_Zr_to_Cu_ang": 2.94}, "vdW-DF2": {"lattice_longer_by_percent": 5.4, "bond_from_its_Zr_to_Cu_ang": 3.17}}, "orbital_levels_from_the_vacuum_eV": {"about": "An empty level within 1.2 eV of the vacuum is left out.", "r²SCAN+rVV10": {"free_adsorbate": {"highest_filled": -4.71}}}, "runs_below": "They are those on the slab with its adsorbate, and any that ran out of memory. The references' had like inputs, and are left out with their warnings. The first steps were stopped after six on purpose, which the DFT code can call a failure.", "run_times": ["run in the DFT code that needed more memory: 66 s on 8 vCPUs (AMD EPYC).", "relaxations with a learned potential, and not DFT (101 atoms): 60 s on one shared H100.", "search for poses with the learned potential PET-MAD-S 1.6.0 and D3 (101 atoms): 1,686 s on 16 vCPUs (AMD EPYC).", "r²SCAN+rVV10 first steps from several poses in the DFT code, 3 runs (101 atoms): 650 to 1,898 s each on 8 vCPUs (AMD EPYC, Intel Xeon).", "r²SCAN+rVV10 relaxation, 3 runs (101 atoms): 639 to 1,133 s each on 8 vCPUs (AMD EPYC, Intel Xeon).", "r²SCAN+rVV10 single point, 3 runs (101 atoms): 278 to 655 s each on 16 vCPUs (AMD EPYC, Intel Xeon).", "rev-vdW-DF2 relaxation (101 atoms): 376 s on 8 vCPUs (AMD EPYC).", "rev-vdW-DF2 single point (101 atoms): 300 s on 16 vCPUs (Intel Xeon).", "vdW-DF2 relaxation (101 atoms): 380 s on 8 vCPUs (AMD EPYC).", "vdW-DF2 single point (101 atoms): 115 s on 16 vCPUs (AMD EPYC)."]}